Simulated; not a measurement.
{"formula": "YPdPtSi2", "space_group": "P4/nmm", "property": "relaxed structure and formation energy", "method": {"name": "r²SCAN", "program": "dft", "known_error": "On alloys and other crystals with few anions or none in our tests, it missed measured formation enthalpies by 0.05 eV per atom and volumes by 1.5% on average. Its competing phases and elements may have used one too. Put on one zero, their energies agreed within 0.13 meV per atom in nine of ten, but about one magnetic run in fifty ended in another state."}, "notes": ["A learned potential took the relaxation's first steps, and DFT finished it. No distortion of lower symmetry was looked for, except any that an order of spins or orbitals brings, so the crystal may be unstable against one.", "The values with spin–orbit coupling rest on a further run, with no atom moved. All the others leave it out.", "The hull is built from a list of measured and predicted phases of these elements, in the same method. Most of those were relaxed by a learned potential and then loosely by DFT, which in a few left the potential's cell as it was.", "In our tests the cohesive energies of 22 transition metals missed by 0.4 eV per atom on average, and a compound carries its elements' errors in proportion.", "The states at the Fermi level are averaged over about 0.1 eV.", "A label such as Si1 counts that element's sites, in the structure's order.", "The formation energy is relative to hcp Y (ferromagnetic in r²SCAN, unlike the real metal; the moments lower that metal by about 40 meV per Y atom), fcc Pd (ferromagnetic in r²SCAN, unlike the real metal; the moments lower that metal by about 10 meV per Pd atom), fcc Pt and diamond Si.", "Our list of phases has no other structure of this formula, so none was compared."], "structure": {"origin_choice": 2, "cell": {"a": 4.169, "c": 9.868}, "sites": [["Y", "2c", 0.25, 0.25, 0.2525], ["Pd", "2a", 0.75, 0.25, 0], ["Pt", "2c", 0.25, 0.25, 0.6239], ["Si", "2b", 0.75, 0.25, 0.5], ["Si", "2c", 0.25, 0.25, 0.8666]], "relaxed_in": "r²SCAN", "before_relaxation": {"source": "a guess, made by putting other elements into another crystal's structure, and relaxing or resizing it with learned potentials", "space_group": "P4/nmm", "origin_choice": 2, "cell": {"a": 4.144, "c": 9.977}, "sites": [["Y", "2c", 0.25, 0.25, 0.2503], ["Pd", "2a", 0.75, 0.25, 0], ["Pt", "2c", 0.25, 0.25, 0.6256], ["Si", "2b", 0.75, 0.25, 0.5], ["Si", "2c", 0.25, 0.25, 0.8653]]}}, "values": {"formation_energy_eV_per_atom": -1.088, "energy_above_hull_meV_per_atom": 0, "cohesive_energy_eV_per_atom": 5.73, "band_gap_eV": 0.0, "states_at_fermi_level_per_eV_per_atom": 0.42, "unenhanced_sommerfeld_coefficient_mJ_per_K2_per_mol_of_atoms": 0.98, "density_g_per_cm3": 8.65, "volume_Å3_per_atom": 17.15, "magnetic_order": "none", "formation_energy_with_spin_orbit_eV_per_atom": -1.085, "band_gap_with_spin_orbit_eV": 0.0, "states_at_fermi_level_with_spin_orbit_per_eV_per_atom": 0.42, "dimensions_of_bonding": 3, "is_polar": false, "nearest_neighbours_Å": {"Pt–Si": 2.39, "Pd–Si": 2.47, "Y–Si": 3.17}, "neighbours": {"Y": "8 Si (4 at 3.17 and 4 at 3.21 Å), 4 Pt at 3.19 Å and 4 Pd at 3.25 Å [1 more Si at 3.81 Å]", "Pd": "4 Si at 2.47 Å, 4 Pd at 2.95 Å and 4 Y at 3.25 Å", "Pt": "5 Si (1 at 2.39 and 4 at 2.42 Å) and 4 Y at 3.19 Å", "Si1": "4 Pt at 2.42 Å, 4 Si at 2.95 Å and 4 Y at 3.21 Å", "Si2": "1 Pt at 2.39 Å, 4 Pd at 2.47 Å and 4 Y at 3.17 Å [1 more Y at 3.81 Å]"}, "shortest_distances_of_other_pairs_Å": {"Pt–Pt": 3.83}, "lowest_mixture_of_other_formulas": [{"formula": "Y2PdPt3Si4", "space_group": "P-4m2", "share_of_atoms": 0.667, "formation_energy_eV_per_atom": -1.137, "structure_is_from": "Alexandria"}, {"formula": "YPd2Si2", "space_group": "I4/mmm", "share_of_atoms": 0.333, "formation_energy_eV_per_atom": -0.976, "structure_is_from": "the Materials Project"}], "energy_above_that_mixture_meV_per_atom": -4}, "notes_on_the_results": {"notes": ["The relaxed crystal is itself among the listed phases, one built by analogy with a form of YIrPtSi₂.", "No lower state came from starting with parallel or opposed spins."]}, "run_times": {"relaxation_and_ground_state": ["The learned potential PET-MAD, first guess at the structure, which DFT may not use (10 atoms): 10 s on 4 vCPUs (Intel Xeon).", "r²SCAN single point, 10 runs: from 7 s (10 atoms, 196 k-points, light settings) to 26 s (20 atoms, 98 k-points, spin-polarised, light settings) on 4 vCPUs (AMD EPYC), summing to 2.4 min.", "r²SCAN single point, 2 runs (20 atoms, spin-polarised, light settings): 16 s (100 k-points) and 16 s (108 k-points) on 16 vCPUs (AMD EPYC).", "r²SCAN relaxation, 2 runs (10 atoms, 5 steps): 9 s (256 k-points) and 15 s (576 k-points) on 16 vCPUs (AMD EPYC).", "r²SCAN single point with band energies (10 atoms, 256 k-points, bands at 144 k-points): 5 s on 16 vCPUs (AMD EPYC).", "r²SCAN single point with density of states (10 atoms, 147 k-points, 1,176-point k-mesh for the density of states): 23 s on 4 vCPUs (AMD EPYC).", "r²SCAN+SOC single point with density of states (10 atoms, 147 k-points, 1,176-point k-mesh for the density of states): 23 s on 16 vCPUs (AMD EPYC).", "Together these used 34 vCPU-minutes."]}}